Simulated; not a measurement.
{"formula": "InCrSbO6", "space_group": "P4_2nm", "property": "Mössbauer parameters", "of": {"nucleus": "121Sb"}, "method": {"name": "r²SCAN", "program": "dft", "known_error": "In our tests its isomer shifts missed 16 measured ones by 0.5 mm/s on average, and its quadrupole couplings missed 83 measured ones of various elements, three of them Sb's, by 10% in the median."}, "notes": ["The parameters are for atoms at rest. Velocities are for the γ ray of 37.13 keV. They are calculated without the U, on the structure and in the magnetic order that r²SCAN+U gave. The coupling is eQVzz, for the ground level's tabulated quadrupole moment Q of −543 mb (Stone, IAEA, INDC(NDS)-0833, 2021).", "The hyperfine field rests on the calculated magnetic order, leaves out its orbital and dipolar parts, and isn't given as a value. At Sb in Pd₂MnSb it was 15% too large (Phys. Rev. C 13, OSTI 7362589).", "The isomer shift is against InSb, from the density at the nucleus by a straight line that is fitted to the measured shifts of 16 sites. In our tests that line put InSb itself at +0.47 mm/s, and not at zero. How well it ranks similar crystals hasn't been tested.", "Spin–orbit coupling is left out, which can move the gradients at and beside In and Sb. In our tests it moved some heavy elements' by next to nothing, and Bi's in Bi₂Se₃ by over half.", "The gradients are those of the magnetic state, whose order, uneven filling of the orbitals or slight distortion can give a site a gradient or an asymmetry that the structure's symmetry forbids.", "The remaining notes are on the crystal's structure and ground state.", "r²SCAN+U can choose the wrong magnetic order, or give one to a crystal that really has none."], "caution": "The crystal's structure or ground state is in some doubt; see the notes after the results.", "structure": {"cell": {"a": 4.653, "c": 9.362}, "sites": [["In", "2a", 0, 0, 0], ["Cr", "2a", 0, 0, 0.3316], ["Sb", "2a", 0, 0, 0.6652], ["O", "4c", 0.1813, 0.1813, 0.4949], ["O", "4c", 0.2006, 0.2006, 0.179], ["O", "4c", 0.2103, 0.2103, 0.8221]], "relaxed_in": "r²SCAN+U (U = 1 eV on Cr)", "starting_structure": "a calculated one from the Alexandria database"}, "values": {"sites": {"Sb": {"isomer_shift_mm_per_s": 7.95, "quadrupole_coupling_mm_per_s": -2.12, "Vzz_1e21_V_per_m2": 4.84, "asymmetry": 0.21, "Vzz_axis": "at right angles to c", "contact_hyperfine_field_T": null}}}, "ground_state": {"method": "r²SCAN+U", "program": "dft", "energy_above_hull_meV_per_atom": 69, "magnetic_order": "ferromagnetic"}, "notes_on_the_results": {"notes": ["At Sb the calculation gives a contact hyperfine field of +26.3 T, counted as positive along the crystal's net spin moment.", "By Löwdin's projections, Sb's valence shell holds 0.99 s and 1.74 p electrons, of which the p orbital along the axis of Vzz holds 0.58 electrons, and the two across it 0.58 each on average. These counts move charge from anions to cations, so they compare only between sites with like neighbours, and to about 0.03 electron. In our tests an imbalance of under 0.2 electron followed the gradient poorly. In a few test crystals an s electron was worth about −19 mm/s of shift, and a p electron +1.", "The remaining notes are on the crystal's structure and ground state.", "The electrons with a U may settle in several states, and this is the lowest that a search found in this cell.", "In our tests on oxides of tetravalent or pentavalent Cr, so narrow a gap in r²SCAN with a U was typically a quarter of HSE06's. So it may be several times too narrow, though the only one that we could set against measurement was too wide."]}, "run_times": {"this_property": ["r²SCAN single point, 3 runs (18 atoms, spin-polarised): from 36 s (75 k-points) to 90 s (192 k-points) on 4 vCPUs (AMD EPYC), summing to 3.5 min.", "r²SCAN single point with electric field gradients (18 atoms, 192 k-points, spin-polarised): 71 s on 4 vCPUs (AMD EPYC).", "Together these used 19 vCPU-minutes."]}}